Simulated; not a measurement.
{"formula": "LaPdZnGe2", "space_group": "I-4m2", "property": "relaxed structure and formation energy", "method": {"name": "r²SCAN", "program": "dft", "known_error": "On alloys and other crystals with few anions or none in our tests, it missed measured formation enthalpies by 0.05 eV per atom and volumes by 1.5% on average. Its competing phases and elements may have used one too. Put on one zero, their energies agreed within 0.13 meV per atom in nine of ten, but about one magnetic run in fifty ended in another state."}, "notes": ["A learned potential took the relaxation's first steps, and DFT finished it. No distortion of lower symmetry was looked for, except any that an order of spins or orbitals brings, so the crystal may be unstable against one.", "The hull is built from a list of measured and predicted phases of these elements, in the same method. Most of those were relaxed by a learned potential and then loosely by DFT, which in a few left the potential's cell as it was.", "In our tests the cohesive energies of 22 transition metals missed by 0.4 eV per atom on average, and a compound carries its elements' errors in proportion.", "The states at the Fermi level are averaged over about 0.1 eV.", "Our list of phases has no other structure of this formula, so none was compared."], "values": {"formation_energy_eV_per_atom": -0.77, "energy_above_hull_meV_per_atom": 0, "cohesive_energy_eV_per_atom": 4.22, "band_gap_eV": 0.0, "states_at_fermi_level_per_eV_per_atom": 0.24, "unenhanced_sommerfeld_coefficient_mJ_per_K2_per_mol_of_atoms": 0.56, "density_g_per_cm3": 7.83, "volume_Å3_per_atom": 19.34, "magnetic_order": "none", "dimensions_of_bonding": 3, "is_polar": false, "nearest_neighbours_Å": {"Ge–Ge": 2.52, "Pd–Ge": 2.55, "Zn–Ge": 2.55, "La–Ge": 3.27}, "neighbours": {"La": "8 Ge at 3.27 Å, 4 Pd at 3.41 Å and 4 Zn at 3.41 Å", "Pd": "4 Ge at 2.55 Å, 4 Zn at 3.02 Å and 4 La at 3.41 Å", "Zn": "4 Ge at 2.55 Å, 4 Pd at 3.02 Å and 4 La at 3.41 Å", "Ge": "1 Ge at 2.52 Å, 2 Pd at 2.55 Å, 2 Zn at 2.55 Å and 4 La at 3.27 Å"}, "lowest_mixture_of_other_formulas": [{"formula": "LaPdGe2", "space_group": "Cmcm", "share_of_atoms": 0.444, "formation_energy_eV_per_atom": -0.885, "structure_is_by_analogy": true}, {"formula": "La2Zn6Ge3", "space_group": "P-62m", "share_of_atoms": 0.244, "formation_energy_eV_per_atom": -0.513, "structure_is_from": "the Materials Project"}, {"formula": "La2Pd3Ge5", "space_group": "Ibam", "share_of_atoms": 0.222, "formation_energy_eV_per_atom": -0.821, "structure_is_by_analogy": true}, {"formula": "PdZn3", "space_group": "I4/mmm", "share_of_atoms": 0.089, "formation_energy_eV_per_atom": -0.376, "structure_is_from": "the Materials Project"}], "energy_above_that_mixture_meV_per_atom": -36}, "structure": {"cell": {"a": 4.264, "c": 10.636}, "sites": [["La", "2a", 0, 0, 0], ["Pd", "2c", 0, 0.5, 0.25], ["Zn", "2d", 0, 0.5, 0.75], ["Ge", "4e", 0, 0, 0.3814]], "relaxed_in": "r²SCAN", "before_relaxation": {"source": "a calculated one from the Alexandria database", "space_group": "I-4m2", "cell": {"a": 4.283, "c": 10.717}, "sites": [["La", "2a", 0, 0, 0], ["Pd", "2c", 0, 0.5, 0.25], ["Zn", "2d", 0, 0.5, 0.75], ["Ge", "4e", 0, 0, 0.3816]]}}, "notes_on_the_results": {"notes": ["The formation energy is relative to double hcp La, fcc Pd (ferromagnetic in r²SCAN, unlike the real metal; the moments lower that metal by about 10 meV per Pd atom), hcp Zn and diamond Ge.", "The relaxed crystal is itself among the listed phases, one from Alexandria.", "No lower state came from starting with parallel spins."]}, "run_times": {"relaxation_and_ground_state": ["The learned potential PET-MAD, first guess at the structure, which DFT may not use (5 atoms): 13 s on 4 vCPUs (AMD EPYC).", "r²SCAN single point, 5 runs (5 atoms): from 8 s (400 k-points, light settings) to 15 s (400 k-points, spin-polarised, light settings) on 4 vCPUs (AMD EPYC), summing to 61 s.", "r²SCAN relaxation, 2 runs (5 atoms): 18 s (400 k-points, 6 steps) and 24 s (864 k-points, 4 steps) on 4 vCPUs (AMD EPYC).", "r²SCAN single point with band energies (5 atoms, 512 k-points, bands at 187 k-points): 25 s on 4 vCPUs (AMD EPYC).", "Together these used 9.4 vCPU-minutes."]}}